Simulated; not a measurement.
{"formula": "GdI", "space_group": "R-3m", "property": "band gap", "method": {"name": "HSE06, without phonons or spin–orbit coupling", "program": "dft", "known_error": "In our tests HSE06 left no gap in two magnets that are measured to have one of about 1 eV or more."}, "notes": ["The calculation keeps the crystal's symmetry, so it could miss a gap that needs orbitals or charges to order, or atoms to pair.", "The remaining notes are on the crystal's structure and ground state.", "Without a U, r²SCAN+rVV10 can turn an insulating oxide or halide with moments into a metal."], "caution": "The crystal's structure or ground state is in some doubt; see the notes after the results.", "values": {"band_gap_eV": 0.0}, "structure": {"cell": {"a": 3.989, "c": 31.306}, "sites": [["Gd", "6c", 0, 0, 0.2097], ["I", "6c", 0, 0, 0.3895]], "relaxed_in": "r²SCAN+rVV10", "starting_structure": "a calculated one from the Alexandria database"}, "ground_state": {"method": "r²SCAN+rVV10", "program": "dft", "energy_above_hull_meV_per_atom": 29, "band_gap_eV": 0.0, "band_gap_with_spin_orbit_eV": 0.0, "magnetic_order": "ferromagnetic", "kind_of_order_is_decided_in_this_method": false}, "notes_on_the_results": {"notes": ["The valence and conduction bands overlap, by at least 0.62 eV.", "It isn't counted as a half-metal in HSE06: the minority spin has a gap of 0.73 eV, but the Fermi level lies at or beyond its upper edge.", "The remaining notes are on the crystal's structure and ground state.", "The crystal's relaxation began in space group C2/m with 4 atoms in the primitive cell, and ended within 0.03 Å of the higher symmetry of space group R-3m.", "The magnetic order is undecided, since the lowest states are too close to rank with confidence.", "r²SCAN+rVV10 can choose the wrong magnetic order in a metal."]}, "run_times": {"this_property": ["HSE06 single point with band energies, 2 runs (4 atoms, 120 k-points, bands at 4 k-points, spin-polarised): 59 s to 1.9 min each on 16 vCPUs (Intel Xeon).", "PBEsol+U single point, 2 runs (4 atoms, 30 k-points, spin-polarised): 8 to 12 s each on 4 vCPUs (Intel Xeon).", "PBEsol+U search for the lowest filling of the orbitals (4 atoms, 30 k-points, spin-polarised, light settings): 9 s on 4 vCPUs (Intel Xeon).", "Together these used 48 vCPU-minutes."]}}